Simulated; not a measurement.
{"formula": "CoNiPt2", "space_group": "Cmmm", "property": "magnetocrystalline anisotropy and orbital moments", "method": {"name": "r²SCAN with spin–orbit coupling, in the projected form, by second variation, summed by tetrahedra", "program": "dft", "known_error": "On 20 ferromagnetic metals in our tests, given their measured structures and orders, it had the measured easy direction for 16 and the anisotropy constant within a factor of two for 10, but another order can reverse its sign. r²SCAN has no unique form for spins that can tilt. On 60 random magnets with small cells, in the DFT code but with smearing, older PAW data and coarser k-meshes, the spin–orbit part in its multicollinear form, which we trust less, differed from the projected form's by a median of 21%, and had the other sign for 6. In the projected form, second variation came within 10% of self-consistent runs for 56 of the 58 of those that had both."}, "notes": ["The anisotropy field is 2K/M, the magnetic hardness is √(K/μ₀M²), and the bound on the energy product is for a coercivity as large as that field.", "With so heavy an element, second variation can be a third off a self-consistent result.", "The anisotropy is for 0 K, and includes the dipolar energy. We haven't tested the orbital moments against measurements.", "The remaining notes are on the crystal's structure and ground state.", "r²SCAN puts the magnetic metals Cr, Fe and Co too low in energy beside many of their compounds, so one that has been made can seem unstable, most of all where that element is among its competing phases.", "r²SCAN can give a metal moments that are too large, or that the real one lacks, and can choose the wrong order."], "values": {"anisotropy_constant_MJ_per_m3": 2.51, "anisotropy_energy_meV_per_magnetic_atom": 0.42, "easy_axis": "c", "hard_axis": "b", "direction_is_clear_of_the_k_point_error": true, "anisotropy_field_T": 7.6, "magnetic_hardness_parameter": 2.14, "bound_on_the_energy_product_kJ_per_m3": 137, "spin_magnetisation_T": 0.83, "orbital_moments_μB": {"spins along c": {"Co": 0.084, "Ni": 0.029, "Pt": 0.105}, "spins along a": {"Co": 0.065, "Ni": 0.023, "Pt": 0.103}}}, "structure": {"cell": {"a": 5.422, "b": 7.242, "c": 2.709}, "sites": [["Co", "2a", 0, 0, 0], ["Ni", "2b", 0.5, 0, 0], ["Pt", "4f", 0.25, 0.25, 0.5]], "relaxed_in": "r²SCAN", "starting_structure": "a calculated one from the Alexandria database"}, "ground_state": {"method": "r²SCAN", "program": "dft", "energy_above_hull_meV_per_atom": 3, "magnetic_order": "ferromagnetic"}, "notes_on_the_results": {"notes": ["Spin–orbit coupling is added to the collinear state by second variation. In r²SCAN the spin moments within atomic spheres are Co 2.21, Ni 1.00, Pt 0.40 μB. The magnetic atoms are taken to be those of Co and Ni.", "The easiest direction is c. Spins along a cost 0.42 meV per magnetic atom more, and along b, the hardest, 0.45. The barrier between the first two is K = 2.51 MJ/m³, to within about 0.24 from the k-points and how they are summed.", "In meV per magnetic atom, the energy along a less that along c is made of +0.363 from spin–orbit coupling in second variation with smearing, +0.050 from removing the smearing and +0.004 from the dipolar fields between the atoms (without a sample's shape). Half the change in each element's spin–orbit energy is Co +0.159, Ni −0.061, Pt +0.209. That splits what two elements cause together equally between them, and would add up to the first part if second order were exact.", "Orbital moments are means over a site's atoms, projected on orthogonalised (Löwdin) atomic orbitals, in second variation, and positive where parallel to the atom's spin.", "The dipolar part is summed over the spin density of the run without spin–orbit coupling. It leaves out each atom's field on itself, taking an atom to be all the points that lie nearest to it.", "In its projected form, r²SCAN sees the spin density only along the direction that is being tested, so a tilt of the spins away from that direction has no exchange field.", "The finest k-mesh has 18,522 points. The directions' energies are summed on it by tetrahedra, which have no smearing but converge more slowly with the k-mesh. The density, the spin and orbital moments and the elements' shares have a Gaussian smearing of 0.1 eV. The PAW data and the cutoff, of 627 eV, are the defaults of the DFT code."]}, "run_times": {"this_property": ["r²SCAN single point (4 atoms, 686 k-points, spin-polarised): 27 s on 4 vCPUs (Intel Xeon).", "NumPy and SciPy, dipolar sum over the spin density: 2 s on 4 vCPUs (Intel Xeon).", "r²SCAN single point with force-theorem magnetic anisotropy, continued from the converged state, 2 runs (4 atoms, 686 k-points, spin-polarised): 2.7 min (5,488-point k-mesh for the non-self-consistent bands) and 4.8 min (18,522-point k-mesh for the non-self-consistent bands) on 4 vCPUs (Intel Xeon).", "Together these used 32 vCPU-minutes."]}}